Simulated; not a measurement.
{"formula": "Cr2S3", "space_group": "P-31c", "property": "surface energy and band edges", "of": {"face": "(0 0 0 1)", "terminations": ["half a plane of Cr, with 3 S at 1.44 Å beneath it as cut", "half a plane of Cr, with 3 S at 1.51 Å beneath it as cut"]}, "method": {"name": "r²SCAN on a slab, with HSE06 for the band edges that are marked so", "program": "dft"}, "notes": ["The cut leaves half of one plane on each side, and a face that ends in a whole plane can have very different values.", "The cut breaks 9.8 Cr–S (2.40 to 2.42 Å) and 3.3 Cr–Cr (2.89 to 3.03 Å) bonds per nm², for the two new faces together.", "The slab's two sides differ, so its energy and stress are their means, and any pair of numbers is in the order of the terminations.", "The slab is bare and stoichiometric. A learned potential (PET-OMat) chose its cut and starting positions, from which r²SCAN relaxed it, with its middle held.", "The remaining notes are on the crystal's structure and ground state.", "r²SCAN can choose the wrong magnetic order, or give one to a crystal that really has none."], "caution": "Some of these results are doubtful; see the notes after them.", "structure": {"cell": {"a": 5.953, "c": 11.265}, "sites": [["Cr", "2b", 0, 0, 0], ["Cr", "2c", "1/3", "2/3", 0.25], ["Cr", "4f", "1/3", "2/3", 0.5127], ["S", "12i", 0.0158, 0.343, 0.1193]], "relaxed_in": "r²SCAN", "starting_structure": "a calculated one from the Materials Project", "slab": {"atoms": 80, "thickness_A": 22.5, "surface_cell": {"a": 5.95, "b": 10.31, "gamma": 90.0}}}, "values": {"mean_surface_energy_J_per_m2": null, "ionisation_energy_eV": null, "electron_affinity_eV": null}, "ground_state": {"method": "r²SCAN", "program": "dft", "energy_above_hull_meV_per_atom": 0, "magnetic_order": "ferrimagnetic", "kind_of_order_is_decided_in_this_method": false}, "notes_on_the_results": {"notes": ["The slab, or the cell that it's set against, may not have kept the crystal's state of spins and orbitals, since the slab has under a quarter of that cell's gap. So its figures are unreliable, and none is given as a value.", "The remaining notes are on the crystal's structure and ground state.", "The magnetic order is undecided, since the lowest states are too close to rank with confidence.", "In its magnetic order, a distortion shifts atoms by up to 0.04 Å, which is averaged out in the structure that is given.", "Without a U, the gap in r²SCAN of a compound with moments on an open d shell can be several times too narrow."], "on_the_method": {"known_error": "None applies, since it gives no value."}}, "run_times": {"this_property": ["The learned potential PET-OMat, first guess at the structure, which DFT may not use (20 atoms): 9 s on 4 vCPUs (AMD EPYC).", "The learned potential PET-OMat, screening and relaxations of candidate slabs, 4 runs: from 73 s (at most 96 atoms, 1 face) to 12 min (at most 200 atoms, 4 faces) on 16 vCPUs (AMD EPYC), summing to 18 min.", "r²SCAN relaxation in a fixed cell, 9 runs (spin-polarised, cell with vacuum): from 83 s (60 atoms, 8 k-points, 6 steps) to 12 min (180 atoms, 6 k-points, 5 steps) on 16 vCPUs, summing to 39 min.", "r²SCAN single point, 22 runs (spin-polarised): from 8 s (20 atoms, 75 k-points) to 20 min (80 atoms, 60 k-points, cell with vacuum) on 16 vCPUs (Intel Xeon), summing to 73 min.", "r²SCAN single point with band energies, 5 runs (spin-polarised): from 9 s (20 atoms, 75 k-points, bands at 1 k-point) to 23 min (180 atoms, 6 k-points, bands at 14 k-points, cell with vacuum) on 16 vCPUs, summing to 40 min.", "r²SCAN single point with band energies (20 atoms, 32 k-points, bands at 1 k-point, spin-polarised): 28 s on 4 vCPUs (Intel Xeon).", "HSE06 single point with band energies (20 atoms, 32 k-points, bands at 2 k-points, spin-polarised): 66 s on 16 vCPUs (AMD EPYC).", "HSE06 single point, 4 runs (spin-polarised, cell with vacuum): from 4.5 min (40 atoms, 6 k-points) to 18 min (120 atoms, 2 k-points) on 16 vCPUs (Intel Xeon), summing to 40 min.", "Together these used 57 vCPU-hours.", "These runs were for 5 cuts of its faces together."]}}